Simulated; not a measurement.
{"formula": "GaIrSe3", "space_group": "P2_1/m", "property": "Mössbauer parameters", "of": {"nucleus": "193Ir"}, "method": {"name": "r²SCAN+rVV10", "program": "dft", "known_error": "These runs use's own PAW data, which differ from the ground state's."}, "notes": ["Spin–orbit coupling is left out, which can move the gradients at and beside Ir. In our tests it moved some heavy elements' by next to nothing, and Bi's in Bi₂Se₃ by over half.", "Where the asymmetry is near 1, the signs and Vzz's axis say little."], "caution": "The crystal's structure or ground state is in some doubt; see the notes after the results.", "values": {"sites": {"Ir": {"isomer_shift_mm_per_s": -0.92, "quadrupole_splitting_mm_per_s": 2.1, "Vzz_1e21_V_per_m2": 12.2, "asymmetry": 0.87, "Vzz_axis": "at 17° to its shortest bond (to Se)"}}}, "structure": {"cell": {"a": 6.401, "b": 3.769, "c": 9.602, "beta": 97.42}, "sites": [["Ga", "2e", 0.026, 0.25, 0.2502], ["Ir", "2e", 0.4542, 0.25, 0.8289], ["Se", "2e", 0.1433, 0.25, 0.6485], ["Se", "2e", 0.3968, 0.25, 0.2991], ["Se", "2e", 0.7102, 0.25, 0.0528]], "relaxed_in": "r²SCAN+rVV10", "starting_structure": "a calculated one from the Alexandria database"}, "ground_state": {"method": "r²SCAN+rVV10", "program": "dft", "energy_above_hull_meV_per_atom": 88, "magnetic_order": "none"}, "notes_on_the_results": {"notes": ["The parameters are for atoms at rest. Velocities are for the γ ray of 73 keV. The splitting has the sign of eQVzz, for the ground level's tabulated quadrupole moment Q of +751 mb (Stone, IAEA, INDC(NDS)-0833, 2021).", "By Löwdin's projections in the DFT code, Ir's d orbitals hold 7.93 electrons, and dxy + dx²−y² − (dxz + dyz)/2 − dz² is +0.02, with z along the axis of Vzz. These counts move charge from anions to cations, so they compare only between sites with like neighbours, and to about 0.03 electron. A positive imbalance makes Vzz more positive, but uneven p orbitals, which aren't counted, often outweigh it.", "The isomer shift is against Ir metal, from the density at the nucleus by a straight line that is fitted to the measured shifts of 7 sites. So few sites make the known error itself unsure, and five of them are complex ions, which we calculated in salts of our own choice.", "The remaining notes are on the crystal's structure and ground state.", "Another structure of this formula, one built by analogy with a form of GaRhSe₃, in space group Pnma, lies 64 meV per atom below the crystal.", "At its size, the gap in r²SCAN+rVV10 is typically 20 to 40% too narrow, by our tests, and can be under half the real one."]}, "run_times": {"this_property": ["r²SCAN+rVV10 single point with electric field gradients (10 atoms, 168 k-points): 51 s on 4 vCPUs (Intel Xeon).", "r²SCAN+rVV10 single point (10 atoms, 168 k-points): 33 s on 4 vCPUs (AMD EPYC).", "Together these used 5.6 vCPU-minutes."]}}